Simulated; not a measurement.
{"formula": "K(HF)(H2PO4)", "space_group": "P2_1/c", "property": "refractive index and optical absorption", "method": {"name": "r²SCAN by independent particles, moved to HSE06's gap, without excitons, local fields, phonons or spin–orbit coupling", "program": "dft", "known_error": "In our tests on 54 crystals with direct gaps over 1.2 eV, it missed the refractive index measured below the gap by 3% on average, while Abbe numbers were about a quarter too high, and absorption near the edge was often only half the measured."}, "notes": ["The onsets share the error of HSE06's gap. In our tests on 19 crystals other than halides to which it gave over 6 eV, HSE06 missed the measured gap, mostly an edge of absorption, by 0.65 eV on average, and was usually too narrow.", "The remaining notes are on the crystal's structure and ground state.", "The gap in r²SCAN is typically 20 to 30% too narrow, by our tests."], "structure": {"cell": {"a": 6.418, "b": 7.573, "c": 9.455, "beta": 101.02}, "sites": [["K", "4e", 0.1519, 0.2263, 0.0474], ["H", "4e", 0.1066, 0.5218, 0.2365], ["H", "4e", 0.3721, 0.6724, 0.4647], ["H", "4e", 0.398, -0.0154, 0.3394], ["P", "4e", 0.3844, 0.7056, 0.1709], ["O", "4e", 0.2009, 0.578, 0.1294], ["O", "4e", 0.3601, 0.6326, 0.564], ["O", "4e", 0.4012, 0.1173, 0.3507], ["O", "4e", 0.4085, 0.7207, 0.8218], ["F", "4e", 0.0351, 0.0286, 0.8164]], "relaxed_in": "r²SCAN", "starting_structure": "a measured one from the Crystallography Open Database"}, "values": {"refractive_index_at_long_wavelengths": 1.48, "electronic_permittivity": 2.19, "refractive_index_at_589_nm": 1.49, "refractive_index_at_589_nm_by_polarisation": {"at 30° from a": 1.46, "along b": 1.5, "at 19° from c": 1.51}, "birefringence_at_long_wavelengths": 0.05, "birefringence_at_589_nm": 0.051, "abbe_number": 94, "onset_of_direct_absorption_at_1_per_μm_eV": 8.83, "onset_above_band_gap_eV": 1.04, "onset_of_direct_absorption_at_10_per_μm_eV": 9.44, "direct_absorption_at_589_nm_per_μm": 0, "efficiency_of_an_ideal_solar_cell_0.5_μm_thick_by_direct_absorption_percent": 0.0}, "ground_state": {"method": "r²SCAN", "program": "dft", "energy_above_hull_meV_per_atom": 0, "magnetic_order": "none"}, "notes_on_the_results": {"notes": ["Every transition is moved up by 1.17 eV, which makes the least direct gap 7.79 eV, as in HSE06. That is also its band gap.", "The transition across r²SCAN's least direct gap, at Γ, is weak: its Kane energy 2|p|²/m is 0.02 eV, as a mean over polarisations. That is summed over the 2 transitions within about 0.03 eV of the lowest. The first transition at that point whose mean Kane energy is 1 eV or more lies 1.26 eV higher.", "Direct absorption that is under 1 per μm, but can still matter in a thick piece, begins at the least direct gap of 7.79 eV.", "Some polarisation reaches 1 per μm at 8.81 eV, and at 8.95 eV all of them do, a spread of 0.13 eV. The first polarisation lies along b and the last at 49° from c, 90° apart.", "Up to 15 eV, the mean ε₂, smoothed by 0.1 eV, has a peak of 2.5 at 12.0 eV."]}, "run_times": {"this_property": ["HSE06 single point with band energies (40 atoms, 12 k-points, bands at 8 k-points): 26 s on 16 vCPUs (AMD EPYC).", "r²SCAN single point with independent-particle optics (40 atoms, 40 k-points, 214 bands, k·p interpolation between the k-points): 33 s on 16 vCPUs (AMD EPYC).", "r²SCAN single point with independent-particle optics (40 atoms, 40 k-points, 1 k-point for the optics, 80 empty bands): 19 s on 16 vCPUs (AMD EPYC).", "Together these used 21 vCPU-minutes."]}}